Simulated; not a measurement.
{"formula": "C3H4AgN3", "space_group": "Pna2_1", "property": "Raman spectrum", "method": {"name": "harmonic modes at Γ, from force constants by displacements in r²SCAN+rVV10, and Born charges and Raman tensors by perturbation theory in r²SCAN, with Placzek's formula for a powder's areas at 532 nm and 300 K, off resonance", "program": "The DFT code, with our own scripts for the modes, their symmetries and their areas", "known_error": "In our tests on 40 insulators, half of 110 measured Raman lines were met within 1.4%, and nine in ten within 7%; the line of largest area was the one that is measured strongest in 8 of 10 crystals (whose spectra we took from memory), and no efficiency was set against a measured one."}, "notes": ["Strongest means of largest area. Widths aren't calculated, and a narrow line may stand taller.", "Only a few kinds of bond are examined in naming a mode's motion, so it may also stretch others.", "Polar modes are given at their transverse frequencies, with only the Raman area that is scattered within about 15 cm⁻¹ of those. Their longitudinal and oblique waves scatter at other frequencies, and are left out of the lines, the total and the shares.", "Stability away from Γ wasn't calculated.", "The remaining notes are on the crystal's structure and ground state.", "The gap in r²SCAN+rVV10 is typically 20 to 30% too narrow, by our tests."], "caution": "Some of these results are doubtful; see the notes after them.", "structure": {"cell": {"a": 11.099, "b": 11.024, "c": 3.505}, "sites": [["Ag", "4a", 0.1149, 0.0998, 0], ["C", "4a", 0.0702, 0.6379, 0.345], ["C", "4a", 0.1316, 0.7443, 0.5128], ["C", "4a", 0.236, 0.3598, 0.2431], ["N", "4a", 0.0765, 0.8478, 0.5953], ["N", "4a", 0.1627, 0.9233, 0.7435], ["N", "4a", 0.25, 0.7473, 0.6023], ["H", "4a", 0.014, 0.3334, 0.7122], ["H", "4a", 0.0494, 0.5699, 0.5627], ["H", "4a", 0.1284, 0.5954, 0.1331], ["H", "4a", 0.1518, 0.3954, 0.347]], "relaxed_in": "r²SCAN+rVV10", "starting_structure": "a measured one from the Crystallography Open Database"}, "values": {"lines_allowed_by_symmetry": 129, "strongest_line_cm-1": 3017, "strongest_line_percent_of_area": 15, "strongest_line_efficiency_1e-9_per_cm_per_sr": 130, "total_efficiency_1e-9_per_cm_per_sr": 860, "lines": [{"frequency_cm-1": 27, "symmetry": "A2", "area_percent_of_strongest": null, "kinetic_energy_and_motion": "Ag 87%"}, {"frequency_cm-1": 37, "symmetry": "B1", "area_percent_of_strongest": null, "kinetic_energy_and_motion": "Ag 36%, C 30%, N 30%; shifts C₃H₄N₃ groups"}, {"frequency_cm-1": 39, "symmetry": "B2", "area_percent_of_strongest": null, "kinetic_energy_and_motion": "Ag 65%, N 17%, C 16%"}, {"frequency_cm-1": 42, "symmetry": "A1", "area_percent_of_strongest": null, "kinetic_energy_and_motion": "Ag 79%"}, {"frequency_cm-1": 46, "symmetry": "A2", "area_percent_of_strongest": null, "kinetic_energy_and_motion": "C 46%, N 45%; shifts C₃H₄N₃ groups"}, {"frequency_cm-1": 53, "symmetry": "A1", "area_percent_of_strongest": 4, "kinetic_energy_and_motion": "Ag 41%, N 30%, C 26%; shifts C₃H₄N₃ groups"}, {"frequency_cm-1": 58, "symmetry": "B1", "area_percent_of_strongest": 4, "kinetic_energy_and_motion": "Ag 63%, N 24%"}, {"frequency_cm-1": 61, "symmetry": "B2", "area_percent_of_strongest": 2, "kinetic_energy_and_motion": "N 35%, Ag 34%, C 28%; shifts C₃H₄N₃ groups"}, {"frequency_cm-1": 76, "symmetry": "A2", "area_percent_of_strongest": 5, "kinetic_energy_and_motion": "Ag 71%"}, {"frequency_cm-1": 76, "symmetry": "A1", "area_percent_of_strongest": 5, "kinetic_energy_and_motion": "Ag 51%, C 27%, N 17%"}, {"frequency_cm-1": 102, "symmetry": "B2", "area_percent_of_strongest": 2, "kinetic_energy_and_motion": "Ag 82%"}, {"frequency_cm-1": 106, "symmetry": "A2", "area_percent_of_strongest": 1, "kinetic_energy_and_motion": "C 57%, N 20%, H 17%; turns C₃H₄N₃ groups"}, {"frequency_cm-1": 110, "symmetry": "B1", "area_percent_of_strongest": "<1", "kinetic_energy_and_motion": "Ag 62%, C 20%"}, {"frequency_cm-1": 112, "symmetry": "A1", "area_percent_of_strongest": 15, "kinetic_energy_and_motion": "N 89%; turns C₃H₄N₃ groups"}, {"frequency_cm-1": 112, "symmetry": "A2", "area_percent_of_strongest": 6, "kinetic_energy_and_motion": "Ag 92%"}, {"frequency_cm-1": 115, "symmetry": "B2", "area_percent_of_strongest": 22, "kinetic_energy_and_motion": "C 42%, N 41%; turns C₃H₄N₃ groups"}, {"frequency_cm-1": 117, "symmetry": "B1", "area_percent_of_strongest": 4, "kinetic_energy_and_motion": "C 41%, N 31%, Ag 16%"}, {"frequency_cm-1": 122, "symmetry": "B1", "area_percent_of_strongest": 52, "kinetic_energy_and_motion": "C 38%, N 36%; turns C₃H₄N₃ groups"}, {"frequency_cm-1": 123, "symmetry": "A1", "area_percent_of_strongest": 42, "kinetic_energy_and_motion": "C 54%, H 23%, N 22%; turns C₃H₄N₃ groups"}, {"frequency_cm-1": 126, "symmetry": "A2", "area_percent_of_strongest": 2, "kinetic_energy_and_motion": "C 43%, N 39%; turns C₃H₄N₃ groups"}, {"frequency_cm-1": 130, "symmetry": "B2", "area_percent_of_strongest": 4, "kinetic_energy_and_motion": "N 47%, C 32%; turns C₃H₄N₃ groups"}, {"frequency_cm-1": 141, "symmetry": "B1", "area_percent_of_strongest": 15, "kinetic_energy_and_motion": "N 53%, Ag 28%, C 15%"}, {"frequency_cm-1": 142, "symmetry": "B2", "area_percent_of_strongest": 8, "kinetic_energy_and_motion": "N 46%, C 28%, Ag 22%"}, {"frequency_cm-1": 150, "symmetry": "A1", "area_percent_of_strongest": 11, "kinetic_energy_and_motion": "Ag 44%, C 32%, N 18%"}, {"frequency_cm-1": 151, "symmetry": "A2", "area_percent_of_strongest": 8, "kinetic_energy_and_motion": "N 60%, C 19%; turns C₃H₄N₃ groups"}, {"frequency_cm-1": 158, "symmetry": "B2", "area_percent_of_strongest": 1, "kinetic_energy_and_motion": "C 53%, N 22%, H 19%; turns C₃H₄N₃ groups"}, {"frequency_cm-1": 160, "symmetry": "B1", "area_percent_of_strongest": "<1", "kinetic_energy_and_motion": "C 45%, N 34%; turns C₃H₄N₃ groups"}, {"frequency_cm-1": 175, "symmetry": "A1", "area_percent_of_strongest": 8, "kinetic_energy_and_motion": "C 47%, N 26%, H 16%; turns C₃H₄N₃ groups"}, {"frequency_cm-1": 190, "symmetry": "A2", "area_percent_of_strongest": "<1", "kinetic_energy_and_motion": "N 40%, C 32%, Ag 22%; shifts C₃H₄N₃ groups"}, {"frequency_cm-1": 232, "symmetry": "B1", "area_percent_of_strongest": "<1", "kinetic_energy_and_motion": "N 39%, C 31%, H 16%; shifts C₃H₄N₃ groups"}, {"frequency_cm-1": 242, "symmetry": "B2", "area_percent_of_strongest": "<1", "kinetic_energy_and_motion": "H 43%, N 27%, C 19%"}, {"frequency_cm-1": 243, "symmetry": "A2", "area_percent_of_strongest": "<1", "kinetic_energy_and_motion": "H 78%; bends C₃H₄N₃ groups"}, {"frequency_cm-1": 244, "symmetry": "A2", "area_percent_of_strongest": 5, "kinetic_energy_and_motion": "N 49%, C 32%, H 18%; shifts C₃H₄N₃ groups"}, {"frequency_cm-1": 248, "symmetry": "B1", "area_percent_of_strongest": "<1", "kinetic_energy_and_motion": "H 82%; bends C₃H₄N₃ groups"}, {"frequency_cm-1": 248, "symmetry": "A1", "area_percent_of_strongest": 4, "kinetic_energy_and_motion": "N 41%, C 24%, H 24%"}, {"frequency_cm-1": 256, "symmetry": "A1", "area_percent_of_strongest": 7, "kinetic_energy_and_motion": "H 72%; bends C₃H₄N₃ groups"}, {"frequency_cm-1": 256, "symmetry": "B2", "area_percent_of_strongest": "<1", "kinetic_energy_and_motion": "H 53%, N 25%, C 15%"}, {"frequency_cm-1": 320, "symmetry": "A1", "area_percent_of_strongest": 7, "kinetic_energy_and_motion": "C 44%, N 32%, H 24%; bends C₃H₄N₃ groups"}, {"frequency_cm-1": 324, "symmetry": "B2", "area_percent_of_strongest": 3, "kinetic_energy_and_motion": "C 44%, N 30%, H 27%; bends C₃H₄N₃ groups"}, {"frequency_cm-1": 331, "symmetry": "A2", "area_percent_of_strongest": "<1", "kinetic_energy_and_motion": "C 43%, N 29%, H 28%; bends C₃H₄N₃ groups"}, {"frequency_cm-1": 332, "symmetry": "B1", "area_percent_of_strongest": 1, "kinetic_energy_and_motion": "C 44%, N 31%, H 25%; bends C₃H₄N₃ groups"}, {"frequency_cm-1": 399, "symmetry": "A1", "area_percent_of_strongest": "<1", "kinetic_energy_and_motion": "N 40%, C 34%, H 25%; bends C₃H₄N₃ groups"}, {"frequency_cm-1": 400, "symmetry": "B2", "area_percent_of_strongest": "<1", "kinetic_energy_and_motion": "N 39%, C 34%, H 26%; bends C₃H₄N₃ groups"}, {"frequency_cm-1": 404, "symmetry": "B1", "area_percent_of_strongest": "<1", "kinetic_energy_and_motion": "N 39%, C 34%, H 26%; bends C₃H₄N₃ groups"}, {"frequency_cm-1": 405, "symmetry": "A2", "area_percent_of_strongest": 2, "kinetic_energy_and_motion": "N 38%, C 36%, H 27%; bends C₃H₄N₃ groups"}, {"frequency_cm-1": 679, "symmetry": "B1", "area_percent_of_strongest": "<1", "kinetic_energy_and_motion": "N 56%, C 25%, H 19%; bends C₃H₄N₃ groups"}, {"frequency_cm-1": 680, "symmetry": "A2", "area_percent_of_strongest": "<1", "kinetic_energy_and_motion": "N 57%, C 25%, H 18%; bends C₃H₄N₃ groups"}, {"frequency_cm-1": 680, "symmetry": "B2", "area_percent_of_strongest": "<1", "kinetic_energy_and_motion": "N 59%, C 24%, H 17%; bends C₃H₄N₃ groups"}, {"frequency_cm-1": 681, "symmetry": "A1", "area_percent_of_strongest": "<1", "kinetic_energy_and_motion": "N 59%, C 24%, H 17%; bends C₃H₄N₃ groups"}, {"frequency_cm-1": 704, "symmetry": "B2", "area_percent_of_strongest": "<1", "kinetic_energy_and_motion": "C 47%, N 39%; bends C₃H₄N₃ groups"}, {"frequency_cm-1": 704, "symmetry": "B1", "area_percent_of_strongest": "<1", "kinetic_energy_and_motion": "C 44%, N 43%; bends C₃H₄N₃ groups"}, {"frequency_cm-1": 705, "symmetry": "A2", "area_percent_of_strongest": "<1", "kinetic_energy_and_motion": "N 48%, C 40%; bends C₃H₄N₃ groups"}, {"frequency_cm-1": 705, "symmetry": "A1", "area_percent_of_strongest": 3, "kinetic_energy_and_motion": "N 47%, C 41%; bends C₃H₄N₃ groups"}, {"frequency_cm-1": 714, "symmetry": "B1", "area_percent_of_strongest": "<1", "kinetic_energy_and_motion": "C 58%, N 28%; bends C₃H₄N₃ groups"}, {"frequency_cm-1": 715, "symmetry": "B2", "area_percent_of_strongest": 2, "kinetic_energy_and_motion": "C 57%, N 29%; bends C₃H₄N₃ groups"}, {"frequency_cm-1": 716, "symmetry": "A2", "area_percent_of_strongest": "<1", "kinetic_energy_and_motion": "C 63%, N 22%, H 15%; bends C₃H₄N₃ groups"}, {"frequency_cm-1": 721, "symmetry": "A1", "area_percent_of_strongest": 22, "kinetic_energy_and_motion": "C 62%, N 23%; bends C₃H₄N₃ groups"}, {"frequency_cm-1": 841, "symmetry": "B2", "area_percent_of_strongest": "<1", "kinetic_energy_and_motion": "H 70%, C 28%; bends C₃H₄N₃ groups"}, {"frequency_cm-1": 842, "symmetry": "A2", "area_percent_of_strongest": "<1", "kinetic_energy_and_motion": "H 69%, C 28%; bends C₃H₄N₃ groups"}, {"frequency_cm-1": 842, "symmetry": "B1", "area_percent_of_strongest": "<1", "kinetic_energy_and_motion": "H 69%, C 28%; bends C₃H₄N₃ groups"}, {"frequency_cm-1": 842, "symmetry": "A1", "area_percent_of_strongest": "<1", "kinetic_energy_and_motion": "H 70%, C 27%; bends C₃H₄N₃ groups"}, {"frequency_cm-1": 1001, "symmetry": "B1", "area_percent_of_strongest": "<1", "kinetic_energy_and_motion": "H 61%, C 23%, N 17%; bends C₃H₄N₃ groups"}, {"frequency_cm-1": 1002, "symmetry": "A1", "area_percent_of_strongest": "<1", "kinetic_energy_and_motion": "H 61%, C 22%, N 17%; bends C₃H₄N₃ groups"}, {"frequency_cm-1": 1002, "symmetry": "B2", "area_percent_of_strongest": "<1", "kinetic_energy_and_motion": "H 54%, C 27%, N 19%; bends C₃H₄N₃ groups"}, {"frequency_cm-1": 1005, "symmetry": "A2", "area_percent_of_strongest": "<1", "kinetic_energy_and_motion": "H 51%, C 27%, N 21%; bends C₃H₄N₃ groups"}, {"frequency_cm-1": 1029, "symmetry": "B1", "area_percent_of_strongest": "<1", "kinetic_energy_and_motion": "N 66%, C 29%; bends C₃H₄N₃ groups"}, {"frequency_cm-1": 1029, "symmetry": "A1", "area_percent_of_strongest": 2, "kinetic_energy_and_motion": "N 66%, C 28%; bends C₃H₄N₃ groups"}, {"frequency_cm-1": 1033, "symmetry": "A2", "area_percent_of_strongest": "<1", "kinetic_energy_and_motion": "N 61%, C 24%; bends C₃H₄N₃ groups"}, {"frequency_cm-1": 1034, "symmetry": "B2", "area_percent_of_strongest": "<1", "kinetic_energy_and_motion": "N 64%, C 25%; bends C₃H₄N₃ groups"}, {"frequency_cm-1": 1057, "symmetry": "A1", "area_percent_of_strongest": "<1", "kinetic_energy_and_motion": "H 61%, C 34%; bends C₃H₄N₃ groups"}, {"frequency_cm-1": 1057, "symmetry": "A2", "area_percent_of_strongest": 2, "kinetic_energy_and_motion": "H 59%, C 33%; bends C₃H₄N₃ groups"}, {"frequency_cm-1": 1060, "symmetry": "B2", "area_percent_of_strongest": "<1", "kinetic_energy_and_motion": "H 57%, C 30%; bends C₃H₄N₃ groups"}, {"frequency_cm-1": 1063, "symmetry": "B1", "area_percent_of_strongest": "<1", "kinetic_energy_and_motion": "H 62%, C 34%; bends C₃H₄N₃ groups"}, {"frequency_cm-1": 1072, "symmetry": "A2", "area_percent_of_strongest": "<1", "kinetic_energy_and_motion": "N 66%, H 22%; bends C₃H₄N₃ groups"}, {"frequency_cm-1": 1075, "symmetry": "B1", "area_percent_of_strongest": "<1", "kinetic_energy_and_motion": "N 67%, H 22%; bends C₃H₄N₃ groups"}, {"frequency_cm-1": 1075, "symmetry": "B2", "area_percent_of_strongest": "<1", "kinetic_energy_and_motion": "N 61%, H 25%; bends C₃H₄N₃ groups"}, {"frequency_cm-1": 1075, "symmetry": "A1", "area_percent_of_strongest": 2, "kinetic_energy_and_motion": "N 65%, H 23%; bends C₃H₄N₃ groups"}, {"frequency_cm-1": 1093, "symmetry": "A2", "area_percent_of_strongest": 11, "kinetic_energy_and_motion": "N 92%; stretches N–N"}, {"frequency_cm-1": 1096, "symmetry": "A1", "area_percent_of_strongest": 23, "kinetic_energy_and_motion": "N 94%; stretches N–N"}, {"frequency_cm-1": 1097, "symmetry": "B2", "area_percent_of_strongest": "<1", "kinetic_energy_and_motion": "N 91%; stretches N–N"}, {"frequency_cm-1": 1099, "symmetry": "B1", "area_percent_of_strongest": "<1", "kinetic_energy_and_motion": "N 94%; stretches N–N"}, {"frequency_cm-1": 1215, "symmetry": "A2", "area_percent_of_strongest": "<1", "kinetic_energy_and_motion": "H 57%, N 33%; bends C₃H₄N₃ groups"}, {"frequency_cm-1": 1216, "symmetry": "A1", "area_percent_of_strongest": "<1", "kinetic_energy_and_motion": "H 56%, N 34%; bends C₃H₄N₃ groups"}, {"frequency_cm-1": 1217, "symmetry": "B2", "area_percent_of_strongest": "<1", "kinetic_energy_and_motion": "H 56%, N 34%; bends C₃H₄N₃ groups"}, {"frequency_cm-1": 1220, "symmetry": "B1", "area_percent_of_strongest": "<1", "kinetic_energy_and_motion": "H 59%, N 32%; bends C₃H₄N₃ groups"}, {"frequency_cm-1": 1307, "symmetry": "B1", "area_percent_of_strongest": 4, "kinetic_energy_and_motion": "N 47%, C 46%; stretches C–N"}, {"frequency_cm-1": 1308, "symmetry": "A1", "area_percent_of_strongest": 29, "kinetic_energy_and_motion": "N 47%, C 46%; stretches C–N"}, {"frequency_cm-1": 1308, "symmetry": "B2", "area_percent_of_strongest": 9, "kinetic_energy_and_motion": "N 47%, C 46%; stretches C–N"}, {"frequency_cm-1": 1310, "symmetry": "A2", "area_percent_of_strongest": 1, "kinetic_energy_and_motion": "N 48%, C 46%; stretches C–N"}, {"frequency_cm-1": 1364, "symmetry": "A1", "area_percent_of_strongest": 6, "kinetic_energy_and_motion": "H 44%, C 38%, N 18%"}, {"frequency_cm-1": 1367, "symmetry": "B1", "area_percent_of_strongest": "<1", "kinetic_energy_and_motion": "H 57%, C 30%; bends C₃H₄N₃ groups"}, {"frequency_cm-1": 1368, "symmetry": "B2", "area_percent_of_strongest": "<1", "kinetic_energy_and_motion": "H 63%, C 27%; bends C₃H₄N₃ groups"}, {"frequency_cm-1": 1369, "symmetry": "A2", "area_percent_of_strongest": "<1", "kinetic_energy_and_motion": "H 53%, C 33%; bends C₃H₄N₃ groups"}, {"frequency_cm-1": 1383, "symmetry": "B2", "area_percent_of_strongest": 1, "kinetic_energy_and_motion": "C 43%, H 31%, N 26%; stretches C–N antisymmetrically"}, {"frequency_cm-1": 1384, "symmetry": "A2", "area_percent_of_strongest": 1, "kinetic_energy_and_motion": "H 41%, C 38%, N 22%"}, {"frequency_cm-1": 1386, "symmetry": "A1", "area_percent_of_strongest": 8, "kinetic_energy_and_motion": "H 50%, C 32%, N 18%"}, {"frequency_cm-1": 1386, "symmetry": "B1", "area_percent_of_strongest": "<1", "kinetic_energy_and_motion": "C 42%, H 33%, N 25%"}, {"frequency_cm-1": 1448, "symmetry": "A2", "area_percent_of_strongest": "<1", "kinetic_energy_and_motion": "H 78%, C 16%; bends C₃H₄N₃ groups"}, {"frequency_cm-1": 1453, "symmetry": "A1", "area_percent_of_strongest": 12, "kinetic_energy_and_motion": "H 81%; bends C₃H₄N₃ groups"}, {"frequency_cm-1": 1457, "symmetry": "B1", "area_percent_of_strongest": "<1", "kinetic_energy_and_motion": "H 74%, C 18%; bends C₃H₄N₃ groups"}, {"frequency_cm-1": 1465, "symmetry": "B2", "area_percent_of_strongest": 2, "kinetic_energy_and_motion": "H 79%, C 16%; bends C₃H₄N₃ groups"}, {"frequency_cm-1": 1477, "symmetry": "A1", "area_percent_of_strongest": 42, "kinetic_energy_and_motion": "H 76%, C 20%; bends C₃H₄N₃ groups"}, {"frequency_cm-1": 1477, "symmetry": "A2", "area_percent_of_strongest": "<1", "kinetic_energy_and_motion": "H 83%; bends C₃H₄N₃ groups"}, {"frequency_cm-1": 1479, "symmetry": "B2", "area_percent_of_strongest": 2, "kinetic_energy_and_motion": "H 75%, C 21%; bends C₃H₄N₃ groups"}, {"frequency_cm-1": 1481, "symmetry": "B1", "area_percent_of_strongest": "<1", "kinetic_energy_and_motion": "H 73%, C 21%; bends C₃H₄N₃ groups"}, {"frequency_cm-1": 1498, "symmetry": "B2", "area_percent_of_strongest": "<1", "kinetic_energy_and_motion": "C 70%, N 19%; stretches C–N"}, {"frequency_cm-1": 1498, "symmetry": "A1", "area_percent_of_strongest": 3, "kinetic_energy_and_motion": "C 64%, N 18%, H 18%; stretches C–N"}, {"frequency_cm-1": 1501, "symmetry": "A2", "area_percent_of_strongest": 3, "kinetic_energy_and_motion": "C 74%, N 16%; stretches C–N"}, {"frequency_cm-1": 1502, "symmetry": "B1", "area_percent_of_strongest": "<1", "kinetic_energy_and_motion": "C 67%, H 16%, N 16%; stretches C–N"}, {"frequency_cm-1": 1525, "symmetry": "A1", "area_percent_of_strongest": 16, "kinetic_energy_and_motion": "C 57%, H 26%, N 17%; stretches C–N"}, {"frequency_cm-1": 1530, "symmetry": "B2", "area_percent_of_strongest": "<1", "kinetic_energy_and_motion": "C 47%, H 38%, N 15%"}, {"frequency_cm-1": 1531, "symmetry": "B1", "area_percent_of_strongest": "<1", "kinetic_energy_and_motion": "C 45%, H 39%, N 15%"}, {"frequency_cm-1": 1536, "symmetry": "A2", "area_percent_of_strongest": 5, "kinetic_energy_and_motion": "C 50%, H 31%, N 18%; stretches C–N"}, {"frequency_cm-1": 3017, "symmetry": "A1", "area_percent_of_strongest": 100, "kinetic_energy_and_motion": "H 97%; stretches C–H symmetrically"}, {"frequency_cm-1": 3018, "symmetry": "A2", "area_percent_of_strongest": 1, "kinetic_energy_and_motion": "H 97%; stretches C–H symmetrically"}, {"frequency_cm-1": 3019, "symmetry": "B2", "area_percent_of_strongest": "<1", "kinetic_energy_and_motion": "H 97%; stretches C–H symmetrically"}, {"frequency_cm-1": 3019, "symmetry": "B1", "area_percent_of_strongest": "<1", "kinetic_energy_and_motion": "H 97%; stretches C–H symmetrically"}, {"frequency_cm-1": 3083, "symmetry": "A1", "area_percent_of_strongest": 13, "kinetic_energy_and_motion": "H 91%; stretches C–H antisymmetrically"}, {"frequency_cm-1": 3083, "symmetry": "A2", "area_percent_of_strongest": 7, "kinetic_energy_and_motion": "H 91%; stretches C–H antisymmetrically"}, {"frequency_cm-1": 3085, "symmetry": "B2", "area_percent_of_strongest": 7, "kinetic_energy_and_motion": "H 91%; stretches C–H antisymmetrically"}, {"frequency_cm-1": 3085, "symmetry": "B1", "area_percent_of_strongest": 1, "kinetic_energy_and_motion": "H 91%; stretches C–H antisymmetrically"}, {"frequency_cm-1": 3125, "symmetry": "B2", "area_percent_of_strongest": 2, "kinetic_energy_and_motion": "H 91%; stretches C–H antisymmetrically"}, {"frequency_cm-1": 3125, "symmetry": "A1", "area_percent_of_strongest": 8, "kinetic_energy_and_motion": "H 91%; stretches C–H antisymmetrically"}, {"frequency_cm-1": 3125, "symmetry": "B1", "area_percent_of_strongest": 8, "kinetic_energy_and_motion": "H 91%; stretches C–H antisymmetrically"}, {"frequency_cm-1": 3125, "symmetry": "A2", "area_percent_of_strongest": "<1", "kinetic_energy_and_motion": "H 91%; stretches C–H antisymmetrically"}, {"frequency_cm-1": 3262, "symmetry": "A1", "area_percent_of_strongest": 22, "kinetic_energy_and_motion": "H 91%; stretches C–H"}, {"frequency_cm-1": 3262, "symmetry": "B2", "area_percent_of_strongest": "<1", "kinetic_energy_and_motion": "H 91%; stretches C–H"}, {"frequency_cm-1": 3262, "symmetry": "A2", "area_percent_of_strongest": 2, "kinetic_energy_and_motion": "H 91%; stretches C–H"}, {"frequency_cm-1": 3262, "symmetry": "B1", "area_percent_of_strongest": 4, "kinetic_energy_and_motion": "H 91%; stretches C–H"}], "optical_modes_by_where_symmetry_allows_them": {"Raman": "33A2", "Raman and infrared": "32A1 + 32B1 + 32B2"}, "mean_electronic_permittivity": 3.16}, "ground_state": {"method": "r²SCAN+rVV10", "program": "dft", "energy_above_hull_meV_per_atom": 216, "magnetic_order": "none"}, "notes_on_the_results": {"notes": ["Its lines under 50 cm⁻¹ aren't counted among the strongest, in the shares or in the efficiencies. They lie close to the laser's own line, and their areas go nearly as the inverse square of an unsure frequency. As calculated, and in percent of the strongest line above 50 cm⁻¹, those areas are 2 at 27, 5 at 37, 14 at 39, 15 at 42 and 4 at 46 cm⁻¹.", "In the vibration at 3017 cm⁻¹, with the largest move of an atom taken as 0.1 Å, the first-order changes of length include 0.00 to +0.11 Å for C–H (1.08 to 1.09 Å long).", "For the three strongest lines above 50 cm⁻¹, the sites with at least 15% of the kinetic energy are: H2 (60%), H1 (19%) and H3 (18%) in the A1 line at 3017 cm⁻¹; C3 (24%) and N3 (23%) in the B1 line at 122 cm⁻¹; H3 (38%), H2 (21%) and H1 (16%) in the A1 line at 1477 cm⁻¹. An element's sites are numbered in the structure's order.", "The remaining notes are on the crystal's structure and ground state.", "Its volume ends 8% smaller and its cell's c ends 8% shorter than in the measured structure from which it began."]}, "run_times": {"this_property": ["r²SCAN+rVV10 finite-difference Γ-point phonons with their ground state (44 atoms, 24 k-points): 4.2 min on 16 vCPUs (AMD EPYC).", "r²SCAN DFPT permittivity and Born charges with their ground state (44 atoms, 24 k-points, further k-points of its own for the field's response): 41 s on 16 vCPUs (Intel Xeon).", "r²SCAN DFPT Raman tensors and χ⁽²⁾ with their ground state (44 atoms, 6 k-points, 28-point k-mesh for the density and further k-points of its own for the field's response): 68 s on 16 vCPUs (AMD EPYC).", "Together these used 97 vCPU-minutes."]}}